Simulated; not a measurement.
{"formula": "PdSe6Br2", "space_group": "P-1", "property": "band gap under pressure", "method": {"name": "r²SCAN+rVV10, from cells of slightly less and more volume with the shape and atoms relaxed, at 0 K", "program": "dft", "known_error": "In our tests of r²SCAN on nine mostly stiff crystals without moments, the gap's dE/d ln V was on average 1.0 eV from the measured one and its dE/dP 7 meV per GPa, though a soft crystal's error per GPa can be many times that."}, "notes": ["Its molecules, chains or layers are only weakly bound to one another, so the modulus, and any slope per GPa, is rough."], "caution": "The crystal's structure or ground state is in some doubt; see the notes after the results.", "structure": {"cell": {"a": 4.367, "b": 7.592, "c": 8.025, "alpha": 66.25, "beta": 87.29, "gamma": 80.66}, "sites": [["Pd", "1a", 0, 0, 0], ["Se", "2i", 0.065, 0.5177, 0.7607], ["Se", "2i", 0.156, 0.73, 0.2859], ["Se", "2i", 0.1749, 0.2142, 0.4879], ["Br", "2i", 0.4026, 0.831, 0.8674]], "relaxed_in": "r²SCAN+rVV10", "starting_structure": "a calculated one from the Materials Project"}, "values": {"gap_slope_with_pressure_meV_per_GPa": -129, "gap_slope_with_log_volume_eV": 2.29, "least_direct_gap_slope_with_log_volume_eV": 2.29, "hydrostatic_bulk_modulus_GPa": 17.7}, "ground_state": {"method": "r²SCAN+rVV10", "program": "dft", "energy_above_hull_meV_per_atom": 4, "band_gap_eV": 0.94, "magnetic_order": "none"}, "notes_on_the_results": {"notes": ["With 2% less and more volume (steps of 0.02 in ln V), and the shape and atoms relaxed, the pressure changes by +0.38 and −0.33 GPa, which is a bulk modulus of 17.7 GPa. Each 1% of volume changes a by 0.61%, b by 0.19% and c by 0.21%, and the angles too.", "The r²SCAN+rVV10 gap changes by −46 meV when squeezed and by +46 meV when stretched, so dE/d ln V is 2.29 eV and dE/dP is −129.0 meV per GPa.", "The gap stays direct, so the least direct gap has nearly the same slope.", "The remaining notes are on the crystal's structure and ground state.", "In our tests on compounds of Rh, Ir, Pd, Pt or Au with oxygen or a halogen, so narrow a gap in r²SCAN+rVV10 was typically 45 to 65% narrower than HSE06's, which may itself be too wide."]}, "run_times": {"this_property": ["r²SCAN+rVV10 relaxation in a fixed cell, 11 runs (9 atoms, 180 k-points): from 12 s (1 step) to 40 s (6 steps) on 16 vCPUs (AMD EPYC), summing to 5.0 min.", "r²SCAN+rVV10 single point with band energies, 3 runs (9 atoms): from 13 s (112 k-points, bands at 82 k-points) to 16 s (45 k-points, bands at 90 k-points) on 16 vCPUs (AMD EPYC), summing to 42 s.", "Together these used 92 vCPU-minutes."]}}